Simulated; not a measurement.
{"material": "amorphous SiO₂/largely crystalline HfO₂ with an oxide layer of 75% Pr and 25% Ba", "family": "dipole layers between amorphous silica and largely crystalline hafnia", "design": {"dopant": "Ba", "codopant": "Pr", "share": 75}, "added_cations_1e14_per_cm2": {"Ba": 1.81, "Pr": 5.44}, "method": "Learned potentials made this structure. NEP89 quenched the two films, and PET-MAD relaxed them, and then, with every mass set to 25 u, melted the middle of the stack at 5000 K, held it at 3200 K for 4.5 ps, cooled it to 1400 K in 9 ps and then to 100 K, and relaxed it. r²SCAN in our DFT code at 500 eV (PAW, Γ point, dipole correction) then relaxed it for up to 12 steps, towards 0.12 eV/Å. Atoms tagged 0 stayed where the potentials put them, and those tagged 2 moved as one body. The undoped stacks' and crystalline oxides' values were calculated beforehand in our DFT code, with the same PAW files. A threshold shift is the vacuum step of a blank, which is the same stack with a layer of HfO₂, less this stack's. The learned potential is poor for open 4f shells, so it melted La in place of Pr, and only the DFT relaxation tells the two apart. There Pr is trivalent, with its 4f electrons held in the core, so their levels are left out of the gap.", "check_against_measurements": "This method missed its check: for six elements, differences between mean shifts were 0.32 V off, where 0.25 was allowed and predicting no change gives 0.44. That supports a large change's direction, and not its size. The other quantities are unchecked. No measured shift was compared for Ba. No measured shift was compared for Pr.", "limits": "There is no silicon channel, gate metal or fixed charge, and the layer was put at the interface by hand. The potentials have no explicit long-range electrostatics. PET-MAD's energies favour large dipoles more than r²SCAN's do, so it probably exaggerates differences between layers. The slab's free faces can set its gap. The melt's height is fixed by an assumed volume for each oxide, which the added thickness mostly repeats.", "note": "This is one small glass. Its step scatters from glass to glass by 0.6 to 1.2 V, depending on the layer, so only the mean of many is a prediction. A state's shares are as our DFT code divides it among the atoms, and another division would give other shares.", "caution": "Some of these results are doubtful; see the notes after them.", "zero_of_the_shifts": "The blank only adds HfO₂ to HfO₂, which should shift nothing, yet its vacuum step lies 0.26 ± 0.05 V from that of the stack with no layer, for an unknown cause. So the zero of these shifts is unsure by about that much, and those from the blank were mostly more negative than the measured ones.", "threshold_shift_of_all_cells_V": {"mean": -0.905, "standard_error": 0.081, "cells": 128, "mean_from_the_stack_with_no_layer": -0.641}, "r2SCAN": {"vacuum_step_hafnia_less_silica_eV": -1.185, "slab_gap_eV": 4.004, "highest_filled_state_shares": {"Si": 0.04, "O": 0.93, "Hf": 0.0, "Pr": 0.0, "Ba": 0.03}, "lowest_empty_state_shares": {"Si": 0.03, "O": 0.58, "Hf": 0.22, "Pr": 0.16, "Ba": 0.01}, "threshold_shift_V": -0.747, "largest_force_left_eV_per_angstrom": 0.091, "dopants": {"Ba": {"effective_coordination_number": 3.91, "oxygen_bond_angstrom": 2.567, "share_of_its_oxygens_on_Si": 0.75, "share_of_its_oxygens_on_Hf": 0.25}, "Pr": {"effective_coordination_number": 5.59, "oxygen_bond_angstrom": 2.433, "share_of_its_oxygens_on_Si": 0.46, "share_of_its_oxygens_on_Hf": 0.57}}, "Si_O_Si_bridges": 40, "oxygens_on_one_Si": 16, "O_O_bonds": 0}, "structure_from_the_learned_potentials": {"cell_angstrom": [10.5, 10.5, 30.0], "elements": "Si O O O O Si Si O O O Si O Si O O Si Si O Si Si O O O O O O O Si O O Si O O O O O O O Si O Si Si O O Si O Si O O O O Si O O O O Si O O O Si O O Si O O Si O O Si Si Si O Hf Hf O O O O O O O O Hf O Hf O O O O O Hf O Hf O Hf O O O O O Hf Hf O O Hf Hf O O O O O Hf Hf O O O O Hf Hf O O O O Hf Hf O O O O Hf Hf O O Hf Hf O Hf Hf O O O Hf O Pr O Ba Pr O O Pr O Pr Pr O O O O Ba O Pr O O", "tags": "0000010110110111001010101011001011000011011001010110110111100001101001002212221211111122212121211221211122121112221111221221121112222221122122111111111111111111111", "positions_angstrom": [[2.89, 8.423, 5.964], [7.888, 6.806, 6.312], [8.286, 2.009, 7.29], [9.665, 8.575, 5.816], [4.387, 8.602, 5.388], [4.597, 9.283, 17.213], [6.776, 9.222, 8.845], [4.374, 3.594, 9.844], [2.162, 3.718, 11.204], [8.072, 8.752, 7.981], [2.167, 0.87, 12.092], [2.028, 4.828, 13.571], [1.938, 3.24, 7.031], [7.093, 0.15, 9.499], [0.151, 3.765, 15.639], [0.836, 5.83, 13.076], [1.843, 8.073, 8.505], [3.144, 2.26, 6.551], [6.684, 7.599, 15.411], [1.388, 6.0, 6.506], [4.773, 10.417, 13.82], [4.971, 0.527, 5.798], [2.307, 2.182, 13.156], [1.742, 9.541, 5.606], [7.655, 4.572, 11.862], [8.966, 5.626, 8.5], [0.698, 7.038, 14.102], [9.078, 3.87, 12.125], [0.643, 9.047, 7.964], [0.4, 2.81, 6.726], [10.117, 1.677, 10.382], [2.182, 4.626, 6.268], [3.102, 5.728, 9.893], [9.999, 4.982, 12.841], [7.006, 9.18, 5.553], [5.868, 2.868, 6.243], [1.496, 6.551, 8.037], [10.315, 5.756, 6.208], [2.584, 6.838, 10.964], [6.188, 8.33, 10.031], [8.16, 8.385, 6.387], [7.281, 0.793, 10.946], [5.265, 0.259, 17.536], [10.125, 0.452, 6.336], [8.85, 5.644, 6.877], [6.313, 2.101, 10.769], [0.329, 9.528, 6.426], [2.261, 8.198, 10.055], [4.987, 1.571, 8.302], [0.829, 1.068, 11.212], [3.699, 7.237, 12.014], [9.874, 1.693, 7.308], [8.867, 0.894, 11.09], [6.797, 10.423, 12.235], [2.157, 7.042, 5.528], [6.742, 8.634, 14.088], [6.352, 10.226, 13.865], [1.168, 6.43, 11.597], [6.118, 6.107, 15.056], [5.635, 9.435, 7.718], [4.702, 1.822, 6.71], [6.578, 3.609, 8.604], [3.113, 8.473, 7.581], [2.796, 3.69, 12.707], [9.782, 3.223, 10.781], [1.97, 3.516, 8.616], [2.858, 4.13, 9.823], [10.328, 1.296, 8.792], [8.047, 4.34, 6.412], [5.542, 2.61, 9.415], [7.188, 3.207, 7.134], [5.518, 9.542, 6.105], [3.536, 2.074, 22.784], [0.035, 0.603, 24.177], [8.696, 7.144, 17.959], [7.031, 2.073, 22.789], [5.281, 4.561, 24.554], [5.286, 7.002, 24.605], [5.2, 8.372, 20.949], [5.287, 9.81, 24.55], [8.166, 7.629, 16.032], [7.184, 0.705, 14.81], [3.368, 9.515, 16.183], [0.068, 9.422, 20.341], [7.323, 8.368, 18.758], [0.066, 4.756, 20.479], [0.032, 4.601, 22.597], [0.03, 7.324, 22.792], [0.041, 9.852, 22.593], [5.591, 8.238, 16.459], [1.788, 9.807, 24.548], [6.924, 9.281, 20.401], [3.533, 4.602, 22.598], [3.508, 7.576, 20.157], [0.034, 2.076, 22.791], [9.306, 2.446, 15.217], [1.802, 8.544, 20.839], [3.534, 7.322, 22.794], [8.782, 4.561, 24.552], [8.802, 8.778, 21.004], [7.038, 7.32, 22.786], [5.024, 1.716, 19.479], [1.031, 4.683, 17.093], [1.748, 3.276, 20.951], [1.788, 1.749, 24.6], [3.536, 0.603, 24.175], [3.457, 4.438, 20.455], [8.78, 7.005, 24.612], [10.02, 8.914, 18.492], [0.547, 3.731, 18.761], [8.981, 3.58, 20.901], [3.54, 9.847, 22.593], [7.034, 5.854, 24.181], [8.782, 3.191, 23.079], [4.942, 2.606, 15.705], [0.119, 6.364, 17.218], [2.073, 5.923, 20.284], [9.292, 6.062, 19.741], [7.033, 0.605, 24.18], [8.783, 8.441, 23.077], [6.528, 0.619, 20.02], [1.781, 4.557, 24.553], [8.788, 9.814, 24.545], [8.699, 1.276, 16.956], [10.392, 0.157, 17.209], [1.783, 8.438, 23.076], [7.226, 5.692, 17.975], [0.454, 9.158, 16.062], [1.576, 1.332, 17.316], [5.282, 1.754, 24.607], [5.283, 3.193, 23.079], [5.287, 8.439, 23.078], [1.778, 6.999, 24.606], [7.034, 9.85, 22.596], [0.029, 5.853, 24.182], [6.572, 1.764, 16.587], [0.22, 0.702, 19.504], [1.784, 3.191, 23.077], [3.531, 5.852, 24.184], [7.503, 3.354, 15.744], [8.782, 1.754, 24.606], [7.035, 4.598, 22.598], [1.791, 1.957, 19.236], [3.443, 3.293, 18.788], [4.462, 9.31, 11.591], [2.834, 5.433, 16.729], [7.02, 5.919, 9.835], [2.919, 1.028, 15.231], [2.03, 10.152, 13.139], [4.661, 5.872, 19.714], [7.178, 4.72, 20.071], [4.355, 3.852, 12.838], [6.349, 4.02, 13.777], [1.971, 7.6, 15.956], [3.292, 0.815, 19.754], [3.42, 0.733, 11.114], [0.062, 0.938, 15.137], [3.863, 8.431, 18.422], [9.989, 9.364, 13.708], [5.178, 3.234, 20.885], [5.167, 4.898, 17.103], [6.169, 2.917, 18.244], [8.754, 2.751, 13.278]]}, "structure_after_r2SCAN": {"cell_angstrom": [10.5, 10.5, 30.0], "elements": "Si O O O O Si Si O O O Si O Si O O Si Si O Si Si O O O O O O O Si O O Si O O O O O O O Si O Si Si O O Si O Si O O O O Si O O O O Si O O O Si O O Si O O Si O O Si Si Si O Hf Hf O O O O O O O O Hf O Hf O O O O O Hf O Hf O Hf O O O O O Hf Hf O O Hf Hf O O O O O Hf Hf O O O O Hf Hf O O O O Hf Hf O O O O Hf Hf O O Hf Hf O Hf Hf O O O Hf O Pr O Ba Pr O O Pr O Pr Pr O O O O Ba O Pr O O", "tags": "0000010110110111001010101011001011000011011001010110110111100001101001002212221211111122212121211221211122121112221111221221121112222221122122111111111111111111111", "positions_angstrom": [[2.89, 8.423, 5.964], [7.888, 6.806, 6.312], [8.286, 2.009, 7.29], [9.665, 8.575, 5.816], [4.387, 8.602, 5.388], [4.812, 9.069, 17.165], [6.776, 9.222, 8.845], [4.402, 3.584, 9.838], [2.234, 3.669, 11.212], [8.072, 8.752, 7.981], [2.272, 0.848, 12.02], [2.155, 4.756, 13.558], [1.938, 3.24, 7.031], [7.134, 0.15, 9.466], [0.37, 3.612, 15.601], [0.954, 5.746, 13.066], [1.843, 8.073, 8.505], [3.144, 2.26, 6.551], [6.896, 7.373, 15.358], [1.388, 6.0, 6.506], [4.943, 10.159, 13.829], [4.971, 0.527, 5.798], [2.435, 2.104, 13.137], [1.742, 9.541, 5.606], [7.752, 4.506, 11.902], [8.966, 5.626, 8.5], [0.877, 6.964, 14.085], [9.183, 3.813, 12.148], [0.643, 9.047, 7.964], [0.4, 2.81, 6.726], [10.167, 1.646, 10.387], [2.182, 4.626, 6.268], [3.122, 5.71, 9.856], [10.094, 4.914, 12.894], [7.006, 9.18, 5.553], [5.868, 2.868, 6.243], [1.496, 6.551, 8.037], [10.315, 5.756, 6.208], [2.611, 6.809, 10.939], [6.192, 8.335, 10.038], [8.16, 8.385, 6.387], [7.324, 0.749, 10.929], [5.498, 0.034, 17.506], [10.125, 0.452, 6.336], [8.85, 5.644, 6.877], [6.351, 2.06, 10.769], [0.329, 9.528, 6.426], [2.25, 8.178, 10.06], [4.987, 1.571, 8.302], [0.882, 1.008, 11.211], [3.728, 7.197, 11.988], [9.874, 1.693, 7.308], [8.907, 0.871, 11.082], [6.859, 10.3, 12.176], [2.157, 7.042, 5.528], [6.965, 8.391, 14.007], [6.528, 9.977, 13.812], [1.209, 6.35, 11.575], [6.281, 5.887, 15.044], [5.635, 9.435, 7.718], [4.702, 1.822, 6.71], [6.578, 3.609, 8.604], [3.113, 8.473, 7.581], [2.924, 3.618, 12.692], [9.874, 3.196, 10.791], [1.97, 3.516, 8.616], [2.884, 4.111, 9.816], [10.328, 1.296, 8.792], [8.047, 4.34, 6.412], [5.562, 2.59, 9.424], [7.188, 3.207, 7.134], [5.518, 9.542, 6.105], [3.936, 1.739, 22.718], [0.436, 0.269, 24.112], [8.946, 6.852, 17.903], [7.432, 1.738, 22.723], [5.681, 4.226, 24.488], [5.687, 6.667, 24.539], [5.605, 8.028, 20.878], [5.688, 9.476, 24.484], [8.376, 7.342, 15.981], [7.377, 0.438, 14.76], [3.548, 9.301, 16.181], [0.447, 9.139, 20.265], [7.67, 8.17, 18.669], [0.426, 4.496, 20.439], [0.433, 4.267, 22.531], [0.43, 6.99, 22.726], [0.441, 9.518, 22.527], [5.829, 8.079, 16.378], [2.188, 9.473, 24.482], [7.3, 8.999, 20.357], [3.933, 4.267, 22.533], [3.883, 7.279, 20.107], [0.434, 1.741, 22.725], [9.532, 2.301, 15.174], [2.176, 8.235, 20.766], [3.934, 6.988, 22.729], [9.182, 4.226, 24.487], [9.191, 8.474, 20.93], [7.438, 6.986, 22.72], [5.324, 1.4, 19.406], [1.304, 4.477, 17.047], [2.12, 2.97, 20.884], [2.188, 1.414, 24.535], [3.937, 0.268, 24.11], [3.818, 4.134, 20.405], [9.18, 6.671, 24.546], [10.373, 8.666, 18.43], [0.892, 3.501, 18.709], [9.396, 3.228, 20.843], [3.94, 9.513, 22.528], [7.434, 5.52, 24.115], [9.182, 2.856, 23.014], [5.132, 2.374, 15.669], [0.398, 6.161, 17.163], [2.423, 5.614, 20.264], [9.599, 5.738, 19.684], [7.433, 0.271, 24.114], [9.184, 8.106, 23.011], [6.817, 0.326, 20.004], [2.182, 4.223, 24.487], [9.188, 9.479, 24.479], [8.933, 1.082, 16.883], [10.632, -0.032, 17.174], [2.183, 8.104, 23.011], [7.509, 5.429, 17.957], [0.636, 9.032, 15.972], [1.842, 1.137, 17.221], [5.682, 1.419, 24.541], [5.683, 2.858, 23.013], [5.687, 8.104, 23.012], [2.178, 6.665, 24.541], [7.435, 9.516, 22.53], [0.429, 5.519, 24.117], [6.791, 1.526, 16.499], [0.55, 0.443, 19.443], [2.185, 2.856, 23.011], [3.931, 5.518, 24.118], [7.683, 3.134, 15.697], [9.182, 1.419, 24.54], [7.435, 4.264, 22.532], [2.105, 1.701, 19.154], [3.789, 3.02, 18.708], [4.488, 9.286, 11.604], [3.086, 5.25, 16.688], [7.065, 5.905, 9.906], [3.087, 0.818, 15.14], [2.236, 10.077, 13.022], [4.988, 5.548, 19.579], [7.557, 4.263, 19.979], [4.483, 3.765, 12.812], [6.492, 3.88, 13.788], [2.145, 7.405, 15.948], [3.576, 0.541, 19.694], [3.511, 0.745, 11.023], [0.307, 0.824, 15.053], [4.158, 8.184, 18.389], [10.188, 9.252, 13.638], [5.543, 2.922, 20.82], [5.389, 4.621, 17.151], [6.487, 2.642, 18.209], [8.89, 2.657, 13.267]]}, "notes_on_the_results": {"known_limit": "Where our DFT code holds a lanthanide's 4f shell in the core, it uses pslibrary's PAW files with an added f projector. That projector was set by agreement with VASP, so a repeat in VASP isn't wholly independent. "}, "run_times": ["melt and quench of 2 cells with the learned potential PET-MAD, 64 runs (163 atoms): 4,009 to 5,451 s each on 4 vCPUs (AMD EPYC).", "r²SCAN relaxation in our DFT code, 128 runs (163 atoms): 138 to 1,197 s each on 16 vCPUs (AMD EPYC, Intel Xeon).", "HSE06 single point in our DFT code, 4 runs (163 atoms): 580 to 788 s each on 16 vCPUs (AMD EPYC)."]}